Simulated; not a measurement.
{"formula": "UO2At", "space_group": "Cmcm", "property": "magnetic ordering temperature, exchange couplings and magnons", "method": {"name": "r²SCAN+rVV10 fit to collinear orders' energies, with a classical Monte Carlo", "program": "The DFT code and UppASD 6.0.2", "known_error": "Our tests had too few crystals with such spins to give its error."}, "notes": ["These values belong to the calculated collinear order, which may well not be the real one, and another order would have others.", "The couplings are from the energies of collinear orders, with the relaxed crystal held. 17 runs were made, in cells of up to 32 atoms. The k-meshes have 24 to 100 points. The order's distortion, which is averaged out of the structure, is left out of these runs too. It lowers the calculated order, so the model can understate that order's stability and its ordering temperature.", "The Curie–Weiss temperature is much rougher than an ordering temperature, and can have the wrong sign where couplings compete.", "With the same couplings, quantum spins S would have mean-field and Curie–Weiss temperatures (S + 1)/S times as large as these classical ones.", "The remaining notes are on the crystal's structure and ground state.", "Nearly all the compounds of At from which the hull is built are copies of like elements' compounds, so a missing competing phase is likelier than usual.", "Spin–orbit coupling, left out unless a result names it, is strong in At. In our r²SCAN tests it raised four astatides' formation energies by 0.2 eV per At atom, lowered KAtF₄'s by as much, and narrowed the astatides' gaps by up to 0.9 eV.", "A partly filled 5f shell has several states in r²SCAN, and a calculation can end in one that is up to 0.1 eV per atom above the lowest, with another gap and another ranking of the magnetic orders.", "The ground state's moments on uranium are the spins alone, without the orbital moments that spin–orbit coupling brings. The real moments on uranium, and their order, may be quite different, or they may vanish.", "r²SCAN puts the filled 5f levels of uranium too high and the empty ones too low, so the real gap may be much wider than r²SCAN's, as it was by 1.5 to 2 eV in our tests of three dioxides.", "The ground state's two gaps alone don't show whether spin–orbit coupling has inverted the bands.", "r²SCAN+rVV10 can choose the wrong magnetic order, or give one to a crystal that really has none."], "caution": "Some of these results are doubtful; see the notes after them.", "structure": {"cell": {"a": 4.13, "b": 22.363, "c": 4.102}, "sites": [["U", "4c", 0, 0.0679, 0.25], ["O", "4c", 0, 0.5684, 0.25], ["O", "4c", 0, 0.967, 0.25], ["At", "4c", 0, 0.8186, 0.25]], "relaxed_in": "r²SCAN+rVV10", "starting_structure": "a guess, made by putting other elements into another crystal's structure, with its cell estimated from like compounds, by learned potentials and a fit to DFT's volumes"}, "values": {"neel_temperature_K": null}, "ground_state": {"method": "r²SCAN+rVV10", "program": "dft", "energy_above_hull_meV_per_atom": 55, "magnetic_order": "antiferromagnetic"}, "notes_on_the_results": {"notes": ["The fit is too poor for any of the figures below to be given as a value. Such a misfit comes from couplings of more than two spins, from orbitals that are filled differently in different orders, or from longer couplings than could be fitted.", "They are fitted to E = −Σ J e·e over pairs of unit vectors, so a positive J favours parallel spins. There are 7 couplings, out to 8.7 Å, which take in those of longer bonds. Of the couplings, 3 are too small to tell from none, and taken as none. The fit misses the energies by 7.5 meV per spin, where those energies span 66 meV per spin. The spins are U 1.0 μB, by the orders' net moments. Spin–orbit coupling is left out, and the functional describes the f moments of U badly, so what follows may be far from the truth.", "The chief couplings in meV, each with the first atom's number of such neighbours and how their spins lie: U–U −15.4 (2 at 3.66 Å, half opposed), −9.0 (2 at 4.10 Å, opposed), +7.2 (4 at 5.52 Å, half opposed), +4.4 (4 at 5.82 Å, parallel).", "All of one atom's couplings add up to: U +35.6 meV. In such a sum each counts as positive where it favours this order. In the model, parallel spins lie 19 meV per spin above this order, with the structure held.", "Cooled in UppASD, the model ends in a spiral or canted state, 6.2 meV per spin below this order. That gain is 25.9% of the cooled state's energy. In that state the U–U pairs at 3.66 Å that are parallel in this order have a mean cosine of −0.43, and the U–U pairs at 5.52 Å that are opposed in this order have a mean cosine of +0.43. The gain is under twice what the fit misses its own energies by, so it doesn't show which state is really lower.", "In a classical Monte Carlo (UppASD) the cooled state orders at 85 K, against 184 K in mean field. That state isn't the collinear order that was calculated. In one direction its order has next to no stiffness, since its layers or chains are hardly coupled or since couplings cancel, and a lone layer or chain of such spins never quite orders. So the Monte Carlo's figure is only an estimate: the temperature at which the order spreads across the finite sample that was simulated, or across one of its layers. Whether and where the real crystal orders would depend on its anisotropy and on quantum fluctuations, which are left out. The Curie–Weiss temperature is −8.7 K for these classical spins.", "The remaining notes are on the crystal's structure and ground state.", "In its magnetic order, a distortion strains the crystal by up to 0.2% and shifts atoms by up to 0.06 Å, which is averaged out in the structure that is given."]}, "run_times": {"this_property": ["r²SCAN+rVV10 single point, 15 runs (spin-polarised): from 19 s (16 atoms, 50 k-points) to 18 min (32 atoms, 40 k-points) on 16 vCPUs, summing to 36 min.", "r²SCAN+rVV10 single point, 2 runs (8 atoms, 100 k-points, spin-polarised): 59 to 89 s each on 4 vCPUs (Intel Xeon).", "UppASD, classical Heisenberg Monte Carlo temperature scan with the model's ground state (4 spins and 24 couplings per cell, supercells of some thousands of spins): 1.8 min on 16 vCPUs (AMD EPYC).", "Together these used 10 vCPU-hours."]}}